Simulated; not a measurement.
{"formula": "KEr(SO4)2", "space_group": "P2_1/c", "property": "surface energy and band edges", "of": {"face": "(0 1 0)", "termination": "O, with K at 0.69 Å beneath it as cut"}, "method": {"name": "r²SCAN on a slab, with HSE06 for the band edges that are marked so", "program": "our DFT code", "known_error": "In our tests on ten faces, ionisation energies were on average 0.4 eV off in HSE06 and 0.8 in r²SCAN, and up to 1.1 and 1.7 too low (MgO), and seven faces' affinities 0.3 and 0.4 eV off on average, and up to 0.9 and 1.2; the surface energy is untested."}, "notes": ["The band edges are the crystal's own, and leave out the face's states in the gap.", "The cut breaks 8.5 K–O (2.75 to 2.78 Å) and 4.2 Er–O (2.47 Å) bonds per nm², for the two new faces together.", "The band edges leave out the 4f levels of Er, which may really lie in the gap and set the ionisation energy or the affinity.", "The slab is bare and stoichiometric. A learned potential (PET-OMat) chose its cut and starting positions, from which r²SCAN relaxed it, with its middle held. A reconstruction may have been missed.", "The remaining notes are on the crystal's structure and ground state.", "Er is calculated as trivalent, with its 4f electrons held in the core, so their moment and levels are left out. Its PAW file is pslibrary's, regenerated with an added f projector that was set by agreement with VASP.", "The gap in r²SCAN is usually too narrow, but the 4f levels that are left out, above all Pr's and Tb's, can really lie inside a wide gap, and make the real one narrower still."], "caution": "Some of these results are doubtful; see the notes after them.", "values": {"surface_energy_J_per_m2": 0.22, "ionisation_energy_eV": 7.12, "electron_affinity_eV": 0.35, "ionisation_energy_hse06_eV": 7.98, "electron_affinity_hse06_eV": -0.03, "filled_surface_states_above_valence_top_eV": 0.11, "tensile_surface_stress_averaged_over_directions_N_per_m": 1.1, "outer_atoms_move_out_from_slab_middle_A": {"O": -0.17}}, "structure": {"cell": {"a": 5.424, "b": 13.317, "c": 10.005, "beta": 119.7}, "sites": [["K", "4e", 0.08, 0.087, 0.3345], ["Er", "4e", 0.4115, 0.65, 0.6941], ["S", "4e", 0.1418, 0.6619, 0.8942], ["S", "4e", 0.3279, 0.1158, 0.0765], ["O", "4e", 0.0255, 0.0973, 0.9669], ["O", "4e", 0.0835, 0.7326, 0.7691], ["O", "4e", 0.1147, 0.1014, 0.6426], ["O", "4e", 0.2425, 0.7099, 0.0442], ["O", "4e", 0.3664, 0.5931, 0.9018], ["O", "4e", 0.3556, 0.2137, 0.1517], ["O", "4e", 0.4381, 0.0353, 0.1933], ["O", "4e", 0.4894, 0.1175, 0.9934]], "relaxed_in": "r²SCAN", "starting_structure": "a calculated one from the Materials Project", "slab": {"atoms": 96, "thickness_A": 26.6, "surface_cell": {"a": 5.42, "b": 8.7, "gamma": 86.9}}}, "ground_state": {"method": "r²SCAN", "program": "our DFT code", "energy_above_hull_meV_per_atom": 0, "magnetic_order_without_4f_moments": "none"}, "notes_on_the_results": {"notes": ["The gap is wider than any in our tests, so the band edges may be off by more than in those.", "The remaining notes are on the crystal's structure and ground state.", "Learned potentials relaxed some other structures of this formula and put them higher, and DFT didn't calculate them, so one may still be lower."]}, "run_times": {"this_property": ["The learned potential PET-OMat, first guess at the structure, which DFT may not use (48 atoms): 14 s on 4 vCPUs (Intel Xeon).", "The learned potential PET-OMat, screening and relaxations of candidate slabs, 4 runs: from 5.3 min (at most 128 atoms, 1 face) to 22 min (at most 200 atoms, 8 faces) on 16 vCPUs (AMD EPYC), summing to 43 min.", "Our DFT code, r²SCAN relaxation in a fixed cell, 6 runs (cell with vacuum): from 27 s (48 atoms, 6 k-points, 5 steps) to 3.4 min (144 atoms, 6 k-points, 10 steps) on 16 vCPUs (Intel Xeon), summing to 9.3 min.", "Our DFT code, r²SCAN single point, 11 runs: from 9 s (48 atoms, 6 k-points, cell with vacuum) to 1.7 min (144 atoms, 8 k-points, cell with vacuum) on 16 vCPUs, summing to 8.7 min.", "Our DFT code, r²SCAN single point with band energies, 3 runs (cell with vacuum): from 97 s (96 atoms, 12 k-points, bands at 29 k-points) to 5.6 min (144 atoms, 8 k-points, bands at 22 k-points) on 16 vCPUs (Intel Xeon), summing to 9.5 min.", "Our DFT code, r²SCAN single point with band energies, 2 runs (48 atoms, 12 k-points, bands at 1 k-point): 36 to 38 s each on 4 vCPUs (Intel Xeon).", "Our DFT code, HSE06 single point with band energies (48 atoms, 12 k-points, bands at 2 k-points): 3.4 min on 32 vCPUs (Intel Xeon).", "Our DFT code, HSE06 single point (48 atoms, 6 k-points, cell with vacuum): 17 min on 16 vCPUs (Intel Xeon).", "Our DFT code, HSE06 single point (96 atoms, 3 k-points, cell with vacuum): 99 min on 32 vCPUs (Intel Xeon).", "Together these used 78 vCPU-hours.", "These runs were for 3 cuts of its faces together."]}}